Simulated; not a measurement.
{"formula": "GdBi4O8", "space_group": "Cm", "property": "plasma frequency and Fermi velocity", "method": {"name": "r²SCAN", "program": "The DFT code and BoltzTraP2 26.3.1", "known_error": "In our tests on 28 metals, its plasma frequencies missed the measured ones by 13% in the median and were mostly too high, most of all in the magnets Fe and FeSn, at 1.7 and 2.6 times the measured."}, "notes": ["BoltzTraP2 interpolated the bands from 6076 irreducible k-points. The sums over the Fermi surface are at 300 K, without spin–orbit coupling, averaged over magnetic domains. The plasma frequency is Drude's, unscreened. All electrons are taken to have one mean free path λ, which isn't calculated. Correlations that make electrons heavier are left out.", "These are the figures of the magnetic order that is given, and can change much with that order.", "The remaining notes are on the crystal's structure and ground state.", "The ground state's two gaps alone don't show whether spin–orbit coupling has inverted the bands.", "Without a U, r²SCAN can turn an insulating oxide or halide with moments into a metal.", "r²SCAN can choose the wrong magnetic order in a metal."], "caution": "Some of these results are doubtful; see the notes after them.", "values": {"plasma_frequency_eV": 0.39, "rms_fermi_velocity_1e5_m_per_s": 1.62, "resistivity_times_mean_free_path_1e-16_ohm_m2": 591, "lowest_plasma_frequency_eV": 0.11, "highest_plasma_frequency_eV": 0.64, "resistivity_times_mean_free_path_along_best_axis_1e-16_ohm_m2": 224, "resistivity_times_mean_free_path_along_worst_axis_1e-16_ohm_m2": null}, "structure": {"cell": {"a": 13.499, "b": 3.713, "c": 9.882, "beta": 120.76}, "sites": [["Gd", "2a", 0, 0, 0], ["Bi", "2a", 0.1596, 0, 0.745], ["Bi", "2a", 0.3866, 0, 0.6293], ["Bi", "2a", 0.5451, 0, 0.359], ["Bi", "2a", 0.7721, 0, 0.1842], ["O", "2a", 0.1568, 0, 0.5128], ["O", "2a", 0.1887, 0, 0.0297], ["O", "2a", 0.3491, 0, 0.3372], ["O", "2a", 0.3925, 0, 0.8593], ["O", "2a", 0.5654, 0, 0.6393], ["O", "2a", 0.6041, 0, 0.1789], ["O", "2a", 0.9311, 0, 0.1724], ["O", "2a", 0.9808, 0, 0.7396]], "relaxed_in": "r²SCAN", "starting_structure": "a calculated one from the Materials Project"}, "ground_state": {"method": "r²SCAN", "program": "dft", "energy_above_hull_meV_per_atom": 111, "magnetic_order": "antiferromagnetic", "kind_of_order_is_decided_in_this_method": false}, "notes_on_the_results": {"notes": ["The plasma frequency is 0.64 eV along b, 0.16 at 7° from the normal to the ab plane and 0.11 at 7° from a, with a root mean square of 0.39. On their own k-mesh, these sums have 0.036 states per eV and atom at the Fermi level.", "The resistivity times λ is 224 × 10⁻¹⁶ Ω m² along b, 2500 at 12° from the normal to the ab plane and 5200 at 12° from a, with a harmonic mean of 591. A product of over 999 isn't given as a value, since it is only rough, and the k-mesh's noise can make it far too low.", "A plasma frequency under 0.2 eV may be mostly the k-mesh's noise.", "In this method it has few carriers, whose number rests on a slight overlap of the bands, so these figures are only rough.", "The remaining notes are on the crystal's structure and ground state.", "The magnetic order is undecided, since the lowest states are too close to rank with confidence."]}, "run_times": {"this_property": ["r²SCAN single point with band energies, 27 runs (26 atoms, 240 k-points, spin-polarised): from 3.8 min (bands at 106 k-points) to 12 min (bands at 434 k-points) on 16 vCPUs, summing to 3.0 h.", "BoltzTraP2, band interpolation and Boltzmann transport, 4 runs (26 atoms, 4 bands): from 2 s (106 irreducible k-points) to 18 s (2,146 irreducible k-points) on 4 vCPUs (AMD EPYC), summing to 26 s.", "BoltzTraP2, band interpolation and Boltzmann transport (26 atoms, 4 bands, 6,076 irreducible k-points): 2.4 min on 32 vCPUs (AMD EPYC).", "Together these used 49 vCPU-hours."]}}